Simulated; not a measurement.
{"formula": "TiO2", "space_group": "P4_2/mnm", "property": "a dopant's or impurity's charge states, levels and formation energy", "of": {"defect": "interstitial Ni"}, "series": ["Guests between the atoms in TiO2 (P4_2/mnm)", "Ni between the atoms in different crystals"], "results": {"r²SCAN": {"method": {"name": "r²SCAN supercell at one k-point, searched from several starting structures in PBEsol, corrected for its size, and set against HSE06's band edges, with the energies of the states that are stable or nearly so from a larger supercell of 192 atoms", "program": "VASP 6.6.1 for the supercells and the alignment of the band edges, and our DFT code for the host's permittivities, gap in HSE06 and competing phases, with our own scripts for the search, the relaxations and the size correction", "known_error": "As it's run here, against 10 measured levels of interstitials (all in Si or Ge), this method was 0.08 eV off on average, or 7% of the gap (18% at worst), where guessing mid-gap is 27% off. Any that it didn't find in the gap (2) count as at its edge. That passed our mark. The tests of the method as it's run here weren't blind: the calculation, and our rules for which values count, were refined after results on those cases had been seen, though nothing was fitted to them. Formation energies were checked only for 8 interstitial 3d metals in Si, and were 0.43 eV (16%) from measured ones on average, and mostly too low.", "formation_energies": "They are VASP's, all lowered by 0.22 eV, which is our DFT code's difference from it on single points at a charge of +2, each with its own elements. That is because VASP's PAW files here are lighter. At a charge of 0 the shifted energy still lies about 0.17 eV below our DFT code's."}, "values": {"host_band_gap_in_HSE06_eV": 3.38, "stable_charges": [4, 3, 2, 0], "further_charges_may_be_stable": true, "transition_levels": [{"charges": "+4/+3", "above_valence_band_eV": 1.02, "below_conduction_band_eV": 2.35}, {"charges": "+3/+2", "above_valence_band_eV": 1.61, "below_conduction_band_eV": 1.77}, {"charges": "+2/0", "above_valence_band_eV": 3.05, "below_conduction_band_eV": 0.33}], "formation_energy_with_fermi_level_at_valence_band_top_eV": {"+4": -6.58, "+3": -5.55, "+2": -3.94, "+1": -0.87, "0": 2.15}, "formation_energy_with_fermi_level_in_mid_gap_eV": -0.57, "growth_for_these_energies": {"favours_the_defect": "most", "chemical_potentials_from_elements_at_0_K_eV": {"Ni": 0.0}, "in_equilibrium_with": ["elemental Ni"]}, "unpaired_electrons": {"+4": 0, "+3": 1, "+2": 2, "0": 0}, "capture_of_a_carrier": {"charge_before": 3, "captures": "electron", "zero_phonon_line_eV": 1.77, "relaxation_energy_eV": 0.75, "mean_phonon_energy_meV": 75, "huang_rhys_factor": 10.0, "classical_barrier_to_nonradiative_capture_eV": 0.35, "emission_peak_if_radiative_eV": 1.02, "emission_width_at_300_K_eV": 0.59}}, "bader_charges": {"method": "Bader's partition of r²SCAN's density in our DFT code, on VASP's structures and spins, in units of e. They are usually much smaller than formal charges.", "by_the_cell's_charge": {"+4": {"guest": 1.51, "nearest_neighbours": [{"element": "O", "count": 6, "mean_charge": -1.12, "in_the_perfect_crystal": -1.19}]}, "+3": {"guest": 1.39, "nearest_neighbours": [{"element": "O", "count": 6, "mean_charge": -1.17, "in_the_perfect_crystal": -1.19}]}, "+2": {"guest": 1.24, "nearest_neighbours": [{"element": "O", "count": 6, "mean_charge": -1.22, "in_the_perfect_crystal": -1.19}]}, "0": {"guest": 0.69, "nearest_neighbours": [{"element": "O", "count": 4, "mean_charge": -1.21, "in_the_perfect_crystal": -1.19}]}}}, "second_code": {"method": "Our DFT code repeated the stable states in r²SCAN as single points on VASP's structures and spins, with its own PAW files and its own energies of the elements. It then searched each for a lower electronic state, with the spin free and the atoms held. The structures, the band edges, any change in a larger supercell and any hydrogen-like estimate are taken from the first calculation, so those aren't checked.", "levels_above_valence_band": {"(+4/+3)": {"VASP_eV": 1.02, "dft_eV": 1.12, "difference_as_percent_of_the_gap": 2.8}, "(+3/+2)": {"VASP_eV": 1.61, "dft_eV": 1.67, "difference_as_percent_of_the_gap": 2.0}, "(+2/0)": {"VASP_eV": 3.05, "dft_eV": 3.14, "difference_as_percent_of_the_gap": 2.6}}, "formation_energy_from_the_elements_in_mid_gap": {"dft_eV": -0.57, "difference_as_percent": -64.8}, "search_by_charge": {"+4": "It found no state more than 0.05 eV lower.", "+3": "It found no state more than 0.05 eV lower.", "+2": "It found no state more than 0.05 eV lower.", "0": "It found no state more than 0.05 eV lower."}}, "g0w0": {"method": "Our DFT code ran G₀W₀ from r²SCAN, without spin–orbit coupling, on the host's own cell, with a k-mesh of 5×3×3, and on the defect's closed shells, with the supercell's 78 sites and one k-point. A closed shell's quasiparticle gives the level with the atoms held, and our own code corrects that for the cell's size, taking its charge as a point. VASP's energy of the relaxation that follows is added where an electron leaves, and subtracted where one arrives. A level that takes several electrons at once is the mean of its steps. These levels weren't converged in the cell's size or checked against measurements, and a d or f level can depend strongly on the functional from which G₀W₀ starts.", "host's_gap_eV": 3.14, "levels": {"(+4/+3)": {"r²SCAN's_level_as_percent_of_HSE06's_gap": 30, "G₀W₀'s_level_above_its_valence_band_eV": 0.87, "as_percent_of_its_gap": 28, "steps": [{"from_charge": 4, "to_charge": 3, "G₀W₀'s_level_with_the_atoms_held_eV": 1.71, "r²SCAN's_relaxation_energy_eV": 0.8, "change_in_a_larger_supercell_eV": -0.04}]}}}}, "HSE06": {"method": {"name": "HSE06 supercell at one k-point, with the atoms relaxed from where r²SCAN left them after a search in PBEsol, and also from where the other hybrid did, and corrected for its size, with r²SCAN's changes of energy in a larger supercell of 192 atoms", "program": "Our DFT code, after the semilocal runs in VASP 6.6.1, with our own scripts for the search, the relaxations and the size correction", "known_error": "As it's run here, against 9 measured levels of interstitials (all in Si or Ge), this method was 0.13 eV off on average, or 12% of the gap (28% at worst), where guessing mid-gap is 26% off. Any that it didn't find in the gap (2) count as at its edge. That missed our pass mark, since it lacked over a fifth of the levels. It gave no value for 1 more. The tests of the method as it's run here weren't blind: the calculation, and our rules for which values count, were refined after results on those cases had been seen, though nothing was fitted to them."}, "values": {"host_band_gap_eV": 3.42, "stable_charges": [4, 3, 2, 1, 0], "further_charges_may_be_stable": true, "transition_levels": [{"charges": "+4/+3", "above_valence_band_eV": 0.82, "below_conduction_band_eV": 2.6}, {"charges": "+3/+2", "above_valence_band_eV": 1.44, "below_conduction_band_eV": 1.97}, {"charges": "+2/+1", "above_valence_band_eV": 3.36, "below_conduction_band_eV": 0.06}, {"charges": "+1/0", "above_valence_band_eV": 3.39, "below_conduction_band_eV": 0.03}], "capture_of_a_carrier": {"charge_before": 3, "captures": "electron", "zero_phonon_line_eV": 1.97, "relaxation_energy_eV": 1.02, "mean_phonon_energy_meV": 82, "huang_rhys_factor": 12.5, "classical_barrier_to_nonradiative_capture_eV": 0.22, "emission_peak_if_radiative_eV": 0.95, "emission_width_at_300_K_eV": 0.71}}}, "DD-RSH-CAM": {"method": {"name": "DD-RSH-CAM supercell at one k-point, with the atoms relaxed from where r²SCAN left them after a search in PBEsol, and also from where the other hybrid did, and corrected for its size, with r²SCAN's changes of energy in a larger supercell of 192 atoms", "program": "Our DFT code, after the semilocal runs in VASP 6.6.1, with our own scripts for the search, the relaxations and the size correction", "known_error": "As it's run here, against 9 measured levels of interstitials (all in Si or Ge), this method was 0.23 eV off on average, or 20% of the gap (54% at worst), and mostly too high, where guessing mid-gap is 26% off. Any that it didn't find in the gap (2) count as at its edge. That missed our pass mark, since it lacked over a fifth of the levels. It gave no value for 1 more. The tests of the method as it's run here weren't blind: the calculation, and our rules for which values count, were refined after results on those cases had been seen, though nothing was fitted to them."}, "values": {"host_band_gap_eV": 4.12, "stable_charges": [4, 3, 2, 0], "further_charges_may_be_stable": true, "transition_levels": [{"charges": "+4/+3", "above_valence_band_eV": 0.33, "below_conduction_band_eV": 3.79}, {"charges": "+3/+2", "above_valence_band_eV": 1.05, "below_conduction_band_eV": 3.06}, {"charges": "+2/0", "above_valence_band_eV": 3.64, "below_conduction_band_eV": 0.47}], "capture_of_a_carrier": {"charge_before": 3, "captures": "electron", "zero_phonon_line_eV": 3.06, "relaxation_energy_eV": 1.18, "mean_phonon_energy_meV": 86, "huang_rhys_factor": 13.8, "classical_barrier_to_nonradiative_capture_eV": 0.75, "emission_peak_if_radiative_eV": 1.88, "emission_width_at_300_K_eV": 0.78}}}}, "formation_energy_from_the_elements_in_mid_gap": {"about": "The guest comes from its element at 0 K, and any atom that it replaces returns to its own, so no compound limits their chemical potentials. The Fermi level is in the middle of HSE06's gap, and each method has its own lowest charge there. The elements have r²SCAN's structures and magnetic orders in each method, but for weak moments and moves worth under 0.05 eV, and any change that r²SCAN found in a larger supercell is added in each. Unless it's noted otherwise, the r²SCAN and rev-vdW-DF2 values are VASP's, shifted by our DFT code's difference from it on single points in r²SCAN. The HSE06 value comes from the same code and supercells as its levels, with no dispersion forces. The rev-vdW-DF2 value comes from single points in VASP on r²SCAN's structures and spins, at each charge within 0.5 eV of the lowest in r²SCAN. HSE06's and rev-vdW-DF2's formation energies haven't been checked against measurements. The charge in mid-gap is +2 in r²SCAN, +2 in HSE06, +3 in rev-vdW-DF2. HSE06's value rests on elemental Ni, and a hybrid is poorly suited to a magnetic metal. The shift of VASP's values is 0.22 eV downwards.", "r²SCAN": {"program": "VASP, shifted towards our DFT code", "charge": 2, "energy_eV": -0.57}, "HSE06": {"program": "our DFT code", "charge": 2, "energy_eV": -1.44, "by_charge_with_fermi_level_at_valence_band_top_eV": {"+4": -7.12, "+3": -6.3, "+2": -4.85, "+1": -1.5, "0": 1.89}}, "rev-vdW-DF2": {"program": "VASP, shifted towards our DFT code", "charge": 3, "energy_eV": 0.12}, "agreement": {"on_the_sign": "they disagree", "spread_eV": 1.56, "spread_as_percent_of_the_mean_size": 220}}, "explaining_quantities": {"about": "These are for the first supercell, and the charges that came out stable, except those whose energy is only an estimate. Each functional relaxes from the last one's structure, and stops once it's predicted to gain under 8 meV more (16 in r²SCAN, after its first step), so distances may be a few hundredths of an Å off its own minimum, or still the last one's. One k-point can split bonds that should be equal, by as much as 6% for a soft centre in a narrow gap, and so a splitting of that size doesn't show a real distortion. A guest's move off its site may be false too. Orbitals are Kohn–Sham ones at the supercell's one k-point, which misses the band edges, and count from that functional's own valence-band top with no correction for the cell's charge, so they aren't transition levels. The nearest atoms needn't all be bonded.", "host_band_edges_on_r²SCAN's_structure_with_the_mean_potentials_aligned": {"r²SCAN": {"valence_band_top_eV": 0.0, "conduction_band_bottom_eV": 2.19}, "HSE06": {"valence_band_top_eV": -0.63, "conduction_band_bottom_eV": 2.75}}, "r²SCAN": {"moments_and_shares": "within VASP's atomic spheres", "by_charge": {"+4": {"no_atom_moved_in_this_functional": true, "nearest_atoms_Å": {"O": [1.82, 1.82, 1.9, 1.9, 1.91, 1.91]}, "largest_move_of_a_host_atom_Å": 0.34, "the_cell's_moment_μB": 0, "highest_filled_orbital": {"eV": -0.24, "percent_on_the_guest": 1}, "lowest_empty_orbital": {"eV": 0.91, "percent_on_the_guest": 53}}, "+3": {"no_atom_moved_in_this_functional": true, "nearest_atoms_Å": {"O": [1.8, 1.8, 2.01, 2.01, 2.01, 2.01]}, "largest_move_of_a_host_atom_Å": 0.33, "the_cell's_moment_μB": 1, "moment_on_the_guest_μB": 0.81, "highest_filled_orbital": {"eV": 0.02, "percent_on_the_guest": 43}, "lowest_empty_orbital": {"eV": 1.33, "percent_on_the_guest": 49}}, "+2": {"nearest_atoms_Å": {"O": [1.9, 1.89, 2.07, 2.07, 2.07, 2.07]}, "largest_move_of_a_host_atom_Å": 0.31, "the_cell's_moment_μB": 2, "moment_on_the_guest_μB": 1.54, "highest_filled_orbital": {"eV": 0.7, "percent_on_the_guest": 45}, "lowest_empty_orbital": {"eV": 2.42, "percent_on_the_guest": 2}}, "0": {"no_atom_moved_in_this_functional": true, "nearest_atoms_Å": {"O": [1.91, 1.92, 1.93, 1.93]}, "largest_move_of_a_host_atom_Å": 0.13, "the_cell's_moment_μB": 0, "highest_filled_orbital": {"eV": 1.76, "percent_on_the_guest": 61}, "lowest_empty_orbital": {"eV": 2.45, "percent_on_the_guest": 1}}}}, "HSE06": {"moments_and_shares": "Hirshfeld's and Voronoi's, in our DFT code", "by_charge": {"+4": {"nearest_atoms_Å": {"O": [1.8, 1.8, 1.89, 1.89, 1.89, 1.89]}, "largest_move_of_a_host_atom_Å": 0.34, "the_cell's_moment_μB": 0, "highest_filled_orbital": {"eV": -0.24, "percent_on_the_guest": 0}, "lowest_empty_orbital": {"eV": 2.4, "percent_on_the_guest": 47}}, "+3": {"nearest_atoms_Å": {"O": [1.78, 1.78, 2.01, 2.01, 2.02, 2.02]}, "largest_move_of_a_host_atom_Å": 0.34, "the_cell's_moment_μB": 1, "moment_on_the_guest_μB": 0.86, "highest_filled_orbital": {"eV": -0.24, "percent_on_the_guest": 1}, "lowest_empty_orbital": {"eV": 2.77, "percent_on_the_guest": 44}}, "+2": {"nearest_atoms_Å": {"O": [1.89, 1.89, 2.08, 2.08, 2.08, 2.08]}, "largest_move_of_a_host_atom_Å": 0.35, "the_cell's_moment_μB": 2, "moment_on_the_guest_μB": 1.64, "highest_filled_orbital": {"eV": 0.36, "percent_on_the_guest": 28}, "lowest_empty_orbital": {"eV": 3.67, "percent_on_the_guest": 0}}, "+1": {"nearest_atoms_Å": {"O": [1.88, 1.9, 2.06, 2.06, 2.1, 2.11]}, "largest_move_of_a_host_atom_Å": 0.34, "the_cell's_moment_μB": 1, "moment_on_the_guest_μB": 1.62, "highest_filled_orbital": {"eV": 2.43, "percent_on_the_guest": 1}, "lowest_empty_orbital": {"eV": 3.64, "percent_on_the_guest": 0}}, "0": {"nearest_atoms_Å": {"O": [1.89, 1.89, 2.08, 2.09, 2.09, 2.1]}, "largest_move_of_a_host_atom_Å": 0.25, "the_cell's_moment_μB": 0, "moment_on_the_guest_μB": 1.61, "highest_filled_orbital": {"eV": 2.5, "percent_on_the_guest": 1}, "lowest_empty_orbital": {"eV": 3.66, "percent_on_the_guest": 0}}}}, "DD-RSH-CAM": {"moments_and_shares": "Hirshfeld's and Voronoi's, in our DFT code", "by_charge": {"+4": {"nearest_atoms_Å": {"O": [1.8, 1.8, 1.92, 1.92, 1.92, 1.92]}, "largest_move_of_a_host_atom_Å": 0.35, "the_cell's_moment_μB": 0, "moment_on_the_guest_μB": 0.9, "highest_filled_orbital": {"eV": -0.25, "percent_on_the_guest": 0}, "lowest_empty_orbital": {"eV": 1.76, "percent_on_the_guest": 25}}, "+3": {"nearest_atoms_Å": {"O": [1.77, 1.77, 2.02, 2.02, 2.02, 2.02]}, "largest_move_of_a_host_atom_Å": 0.34, "the_cell's_moment_μB": 1, "moment_on_the_guest_μB": 1.1, "highest_filled_orbital": {"eV": -0.25, "percent_on_the_guest": 0}, "lowest_empty_orbital": {"eV": 3.08, "percent_on_the_guest": 42}}, "+2": {"nearest_atoms_Å": {"O": [1.89, 1.89, 2.09, 2.09, 2.09, 2.09]}, "largest_move_of_a_host_atom_Å": 0.35, "the_cell's_moment_μB": 2, "moment_on_the_guest_μB": 1.76, "highest_filled_orbital": {"eV": -0.07, "percent_on_the_guest": 10}, "lowest_empty_orbital": {"eV": 4.35, "percent_on_the_guest": 0}}, "0": {"nearest_atoms_Å": {"O": [1.88, 1.88, 2.1, 2.1, 2.1, 2.11]}, "largest_move_of_a_host_atom_Å": 0.25, "the_cell's_moment_μB": 0, "moment_on_the_guest_μB": 1.74, "highest_filled_orbital": {"eV": 2.17, "percent_on_the_guest": 0}, "lowest_empty_orbital": {"eV": 4.34, "percent_on_the_guest": 0}}}}}, "structure": {"host": {"relaxed_in": "r²SCAN", "relaxed_by": "our DFT code", "cell": {"a": 4.596, "c": 2.953}, "sites": [["Ti", "2a", 0, 0, 0], ["O", "4f", 0.3046, 0.3046, 0]], "starting_structure": "a measured one from the Crystallography Open Database"}, "defect_in_r²SCAN": {"supercell_vectors_Å": [[9.193, 0.0, -2.953], [0.0, 4.596, -8.859], [4.596, 9.193, 0.0]], "the_16_nearest_atoms_from_the_guest_by_charge_Å": {"+4": [["O", -1.02, 1.5, 0.0], ["O", 1.02, -1.5, 0.0], ["O", 1.2, 0.75, 1.28], ["O", 1.2, 0.74, -1.28], ["O", -1.2, -0.74, 1.29], ["O", -1.2, -0.75, -1.28], ["Ti", -2.64, 0.05, 0.01], ["Ti", 2.64, -0.04, -0.01], ["Ti", 0.02, -2.45, 1.5], ["Ti", -0.01, 2.44, 1.53], ["Ti", 0.01, -2.43, -1.53], ["Ti", -0.02, 2.46, -1.5], ["O", -0.93, -3.18, 0.0], ["O", 0.93, 3.18, 0.01], ["O", -0.91, 1.43, -2.94], ["O", 0.91, -1.43, 2.94]], "+3": [["O", -1.02, 1.49, 0.0], ["O", 1.02, -1.49, 0.0], ["O", -1.27, -0.79, -1.34], ["O", -1.27, -0.78, 1.35], ["O", 1.27, 0.79, 1.34], ["O", 1.27, 0.79, -1.34], ["Ti", -2.62, 0.05, 0.0], ["Ti", 2.62, -0.05, 0.0], ["Ti", -0.01, 2.43, -1.5], ["Ti", 0.01, -2.43, 1.5], ["Ti", 0.01, 2.42, 1.53], ["Ti", -0.01, -2.42, -1.53], ["O", -0.93, -3.18, 0.0], ["O", 0.93, 3.18, 0.0], ["O", -0.89, 1.42, -2.94], ["O", 0.9, -1.42, 2.94]], "+2": [["O", -1.06, 1.57, 0.0], ["O", 1.06, -1.57, 0.0], ["O", -1.31, -0.81, 1.38], ["O", 1.31, 0.81, -1.38], ["O", -1.31, -0.81, -1.38], ["O", 1.31, 0.81, 1.38], ["Ti", 2.6, -0.05, 0.0], ["Ti", -2.6, 0.06, -0.01], ["Ti", -0.01, 2.4, 1.51], ["Ti", 0.02, -2.4, -1.51], ["Ti", 0.03, -2.41, 1.49], ["Ti", -0.03, 2.41, -1.49], ["O", -0.92, -3.18, 0.0], ["O", 0.92, 3.19, 0.0], ["O", 0.9, -1.41, 2.94], ["O", -0.9, 1.42, -2.94]], "0": [["O", 0.98, -1.45, -0.78], ["O", -1.47, -0.94, 0.82], ["O", 1.45, 0.99, 0.81], ["O", -0.98, 1.47, -0.77], ["Ti", 0.0, -2.36, 0.77], ["Ti", -0.02, 2.39, 0.78], ["Ti", 2.41, 0.02, -0.73], ["Ti", -2.41, 0.01, -0.72], ["O", 1.43, 0.95, -2.21], ["O", -1.45, -0.91, -2.22], ["O", 0.92, -1.41, 2.27], ["O", -0.94, 1.45, 2.26], ["Ti", -0.02, -2.32, -2.21], ["Ti", -0.01, 2.34, -2.22], ["Ti", 2.34, -0.01, 2.25], ["Ti", -2.36, 0.05, 2.26]]}}}, "notes": {"on all the methods": ["Charges from +4 to 0 were calculated, in a supercell of 78 atoms whose images lie 9.7 Å apart. There, at one mean-value k-point, away from Γ, VASP relaxed 83 defect structures with PBEsol, and then, with r²SCAN, the best at each charge that the defect held. A relaxation stops, often at its first step in the second functional, once it is predicted to gain under 4 meV more in the first or 8 meV in the second (16 after its first step), and that gain is counted. One that runs out of steps may have up to 50 meV left. The size correction (after Kumagai and Oba) uses a static permittivity of over 200. Of the structures in PBEsol, 52 began from random places, at charges of +4, +3, +2, +1 and 0. Where PBEsol left other forms near the best there, the lowest few were relaxed in r²SCAN too. Last, four in PBEsol began from the best structure of a nearby charge. That stage found no clearly lower state that is counted.", "Only its likeliest places and some random ones were calculated, so a lower one may have been missed.", "A guest that takes a host atom's site, and leaves that atom between the others, can count as this defect too, but the search often misses such forms. The values aren't compared with those of the two as separate defects, which may cost less.", "Only the nearest neighbours are listed, so longer bonds may be left out.", "Every value leaves out spin–orbit coupling, which in r²SCAN hardly changes the host's gap.", "The host was relaxed with its symmetry kept. On a coarser k-mesh that both codes took, VASP's gap with the supercell's PAW files differs from our DFT code's in HSE06 by −0.077 eV (−2.3%), and in DD-RSH-CAM by −0.083 eV (−2.1%). The conduction-band bottom is set by our DFT code's gap, so depths below it from VASP's cells would change by as much against VASP's own.", "DD-RSH-CAM's share of exact exchange comes from the electronic permittivity in r²SCAN, and wasn't made self-consistent. Fitted to the screening in the random-phase approximation on r²SCAN's bands, its inverse range is 1.44 Å⁻¹.", "The search can still miss a lower structure. In 91 settled defects of a random sample, twelve further random starting structures at each charge that they held lowered the least energy at some Fermi level by over 0.1 eV in 11, in r²SCAN's first supercell. The median of those falls was 0.4 eV (17% of the gap), and the largest 1.9 eV. Counting unstable charges too, 27 of 424 states fell by over 0.1 eV. This record's values include no such further random structures.", "To scale any error here, 0.1 eV is 3% of this crystal's gap in HSE06. The tests and other runs of ours that the methods' notes cite mostly used earlier builds of the programs."], "on r²SCAN": ["Aligned by the mean electrostatic potential, HSE06's valence-band top lies 0.63 eV below r²SCAN's, and its conduction-band bottom 0.56 eV above r²SCAN's, whose gap is 2.19 eV with the supercell's settings. Unless it is said below, a deep level stays put while those edges move, so its depth changes by that edge's shift.", "With r²SCAN, VASP also relaxed the states that are stable or nearly so in a larger supercell, of 192 atoms whose images lie 13.0 Å apart, and corrected them likewise. That changed their energies by +0.08 eV at +4, +0.03 eV at +3, +0.04 eV at +2 and −0.02 eV at 0. One more state was run in that cell, but at a charge of +1, a carrier that was held in the first cell didn't stay localised there by our test, which can be too strict, so its energy is less sure. The results include those changes, while the structures and the relaxation that follows a capture are the first cell's. Any other charge takes the change of the nearest one that was repeated. Counting from the valence-band top, the first cell alone gave (+4/+3) at 1.07 eV; (+3/+2) at 1.60 eV; (+2/0) at 3.08 eV.", "The level (+2/0) takes more than one electron at once, but there the charge +1 lies 0.02 eV higher, so near that a negative U isn't shown.", "At a charge of +2, with two unpaired electrons and 77% of the atoms' spin on one Ni, it has 6 O at 1.89 to 2.07 Å. At a charge of +3, with one unpaired electron and 71% of the atoms' spin on one Ni, it has 6 O at 1.80 to 2.01 Å. At a charge of +4, it has 6 O at 1.82 to 1.91 Å. At a charge of 0, it has 4 O at 1.92 Å.", "At a charge of +3 the defect can capture an electron from the conduction-band bottom, which frees 1.77 eV. The atoms then move, by 1.1 amu^½ Å in mass-weighted distance, and give 0.75 eV to phonons, so the emission peaks at 1.02 eV. Of that relaxation, 0.24 eV is the correction for the cell's size, mostly for the ions' polarisation beyond it. The motion and its forces are only those within the cell. By the forces that set off that motion, the phonons' mean energy is 75 meV, and so the Huang–Rhys factor is 10.0. That makes the band 0.56 eV wide at half its height in the cold, and 0.59 eV at 300 K. The two states' parabolas cross 0.35 eV up, which is the classical barrier to capture without light. Any error in HSE06's gap passes into these energies. Stiff modes rule the phonons' mean energy, so the Huang–Rhys factor is a lower bound. This isn't the light of a transition within Ni's own d or f shells, which wasn't calculated. In our tests of an earlier version of this method in GaN, emission peaks were 0.15 to 0.9 eV too low, or 4 to 26% of its gap.", "Where Ni has a partly filled d or f shell, its levels are less sure, since r²SCAN misplaces such a shell. No run was made at a negative charge, since the search stops where PBEsol shows no level of the defect's own for more electrons, so such a state isn't ruled out.", "With the Fermi level less than 1.97 eV above the valence-band top its energy is below zero, so it would form until it had pushed the Fermi level back.", "The level (+2/0) lies inside r²SCAN's own conduction band, and would leave the gap if it moved with that edge to HSE06's. In such a compound of Ti, HSE06's gap may be too wide as well as too narrow, and the levels' depths err with it. The edges' error also passes into the formation energies of charged states, and of those with a shallow or localised carrier.", "The chemical potentials rest on energies at 0 K in r²SCAN, by our DFT code, of the elements, the host and any competing phases, each relaxed within its symmetry and searched for lower magnetic states in small cells. Those phases were picked from lists of known and predicted crystals by earlier calculations and learned potentials' estimates, so one may have been missed. Unmeasured cells that seem to be only the host with a little of the guest weren't counted.", "No charge more positive than +4 was calculated, though it may reach one, so a level may be missing, and the formation energy too high."], "on HSE06": ["Our DFT code then relaxed the perfect cell and eight of the defect's structures in HSE06, on the same lattice. The perfect cell's atoms moved by up to 0.01 Å, which gained 0.06 eV, and the defect's structures were given the same moves beforehand. The valence-band top and the gap of 3.42 eV are HSE06's by our DFT code for the crystal's own cell, whose atoms were relaxed likewise, but on a k-mesh and with its symmetry kept. That widened the gap by 0.04 eV.", "At each structure's end our DFT code searched for a lower electronic state, with the net spin free. The atoms were held in that search, so it can miss a state that is lower only once they have moved. For the states that count it found none more than 0.03 eV lower.", "At a charge of +4 the defect was also relaxed from the structure and spin that it has in DD-RSH-CAM, which gave no clearly lower state that it holds tightly. At a charge of +1 the defect was also relaxed from the structure and spin that it has in DD-RSH-CAM, which gave the state that counts, whose gain on relaxing is from there. At a charge of 0 the defect was also relaxed from the structure and spin that it has in DD-RSH-CAM, which gave the state that counts, whose gain on relaxing is from there.", "With r²SCAN, VASP also relaxed the states that are stable or nearly so in a larger supercell, of 192 atoms whose images lie 13.0 Å apart, and corrected them likewise. That changed their energies by +0.08 eV at +4, +0.03 eV at +3, +0.04 eV at +2 and −0.02 eV at 0. One more state was run in that cell, but at a charge of +1, a carrier that was held in the first cell didn't stay localised there by our test, which can be too strict, so its energy is less sure. HSE06 wasn't run in that cell, and its energies at those charges are given the same changes. Any other charge takes the change of the nearest one that was repeated.", "As the Fermi level rises through the gap, the defect's charge goes from +4 to +3, then +2, then +1, then 0. (+4/+3) lies 0.82 eV above the valence-band top and 2.60 eV below the conduction-band bottom. (+3/+2) lies 1.44 eV above the valence-band top and 1.97 eV below the conduction-band bottom. (+2/+1) lies 3.36 eV above the valence-band top and 0.06 eV below the conduction-band bottom. (+1/0) lies 3.39 eV above the valence-band top and 0.03 eV below the conduction-band bottom. No negative state was found to be stable in the gap.", "Counting from the valence-band top, the study from r²SCAN's energies, in HSE06's gap of 3.38 eV on r²SCAN's structure, has (+4/+3) at 1.02 eV; (+3/+2) at 1.61 eV; (+2/0) at 3.05 eV.", "At a charge of +2, with two unpaired electrons and 82% of the atoms' spin on one Ni, it has 6 O at 1.89 to 2.08 Å. At a charge of +3, with one unpaired electron and 74% of the atoms' spin on one Ni, it has 6 O at 1.78 to 2.02 Å. At a charge of +1, with one unpaired electron and 80% of the atoms' spin on one Ni and one Ti, it has 6 O at 1.88 to 2.11 Å. At a charge of +4, it has 6 O at 1.80 to 1.89 Å. At a charge of 0, it has 6 O at 1.89 to 2.10 Å.", "The defect's own relaxation in HSE06 gained 0.12 eV at +4, 0.09 eV at +3, 0.09 eV at +2, 0.14 eV at +1 and 0.05 eV at 0.", "At a charge of +3 the defect can capture an electron from the conduction-band bottom, which frees 1.97 eV. The atoms then move, by 1.6 amu^½ Å in mass-weighted distance, and give 1.02 eV to phonons, so the emission peaks at 0.95 eV. Of that relaxation, 0.24 eV is the correction for the cell's size, mostly for the ions' polarisation beyond it. The motion and its forces are only those within the cell. By the forces that set off that motion, the phonons' mean energy is 82 meV, and so the Huang–Rhys factor is 13. That makes the band 0.68 eV wide at half its height in the cold, and 0.71 eV at 300 K. The two states' parabolas cross 0.22 eV up, which is the classical barrier to capture without light. Any error in HSE06's gap passes into these energies. Stiff modes rule the phonons' mean energy, so the Huang–Rhys factor is a lower bound. This isn't the light of a transition within Ni's own d or f shells, which wasn't calculated. This hybrid's light, as it's calculated here, wasn't checked against measurement.", "Where Ni has a partly filled d or f shell, its levels are less sure, since its starting structures and spins come from semilocal functionals, and a hybrid too can misplace such a shell. No run was made at a negative charge, since the search stops where PBEsol shows no level of the defect's own for more electrons, so such a state isn't ruled out.", "The charge +1 is stable by only 0.02 eV, which is within this method's error, so it may not be stable at all. In such a compound of Ti, HSE06's gap may be too wide as well as too narrow, and the levels' depths err with it.", "No charge more positive than +4 was calculated, though it may reach one, so a level may be missing, and the formation energy too high."], "on DD-RSH-CAM": ["Our DFT code then relaxed the perfect cell and eight of the defect's structures in DD-RSH-CAM, on the same lattice. The perfect cell's atoms moved by up to 0.02 Å, which gained 0.12 eV, and the defect's structures were given the same moves beforehand. The valence-band top and the gap of 4.12 eV are DD-RSH-CAM's by our DFT code for the crystal's own cell, whose atoms were relaxed likewise, but on a k-mesh and with its symmetry kept. That widened the gap by 0.07 eV. DD-RSH-CAM's share of exact exchange falls from 100% at short range to 14% at long range, which is the inverse of the crystal's electronic permittivity, and is half way between at 0.3 Å. Where a band edge is made of d levels whose shell isn't full, DD-RSH-CAM's gap can be far too wide: by 1 to 3 eV in the monoxides from MnO to NiO (Liu et al., 2020, J. Phys.: Condens. Matter 32, 015502). In our tests it is 0.7 eV too wide in TiO₂, whose shell is empty, and in LiCoO₂, whose cobalt has no moment, it is 6.5 eV where HSE06 gives 4.2.", "At each structure's end our DFT code searched for a lower electronic state, with the net spin free. The atoms were held in that search, so it can miss a state that is lower only once they have moved. At a charge of +4 the state that counts is that search's, with opposed moments and no net spin, and lies 0.05 eV below the state with no net spin from which the search began, which is part of its gain on relaxing. At a charge of 0 the state that counts is that search's, with opposed moments and no net spin, and lies 3.26 eV below the state with no net spin from which the search began, which is part of its gain on relaxing.", "At a charge of +4 the defect was also relaxed from the structure and spin that it has in HSE06, which gave the state that counts, whose gain on relaxing is from there. At a charge of +1 the defect was also relaxed from the structure and spin that it has in HSE06, which gave no clearly lower state that it holds tightly. At a charge of 0 the defect was also relaxed from the structure and spin that it has in HSE06, which gave no clearly lower state that it holds tightly.", "With r²SCAN, VASP also relaxed the states that are stable or nearly so in a larger supercell, of 192 atoms whose images lie 13.0 Å apart, and corrected them likewise. That changed their energies by +0.08 eV at +4, +0.03 eV at +3, +0.04 eV at +2 and −0.02 eV at 0. One more state was run in that cell, but at a charge of +1, a carrier that was held in the first cell didn't stay localised there by our test, which can be too strict, so its energy is less sure. DD-RSH-CAM wasn't run in that cell, and its energies at those charges are given the same changes. Any other charge takes the change of the nearest one that was repeated.", "As the Fermi level rises through the gap, the defect's charge goes from +4 to +3, then +2, then 0. (+4/+3) lies 0.33 eV above the valence-band top and 3.79 eV below the conduction-band bottom. (+3/+2) lies 1.05 eV above the valence-band top and 3.06 eV below the conduction-band bottom. (+2/0) lies 3.64 eV above the valence-band top and 0.47 eV below the conduction-band bottom. It takes more than one electron at once, but there the charge +1 lies 0.06 eV higher, so near that a negative U isn't shown. No negative state was found to be stable in the gap.", "Counting from the valence-band top, the study from r²SCAN's energies, in HSE06's gap of 3.4 eV, has (+4/+3) at 1.02 eV; (+3/+2) at 1.61 eV; (+2/0) at 3.05 eV. That puts (+4/+3) 2.35 eV, (+3/+2) 1.77 eV and (+2/0) 0.33 eV below HSE06's conduction-band bottom.", "At a charge of +2, with two unpaired electrons and 88% of the atoms' spin on one Ni, it has 6 O at 1.89 to 2.09 Å. At a charge of +3, with one unpaired electron and 79% of the atoms' spin on one Ni, it has 6 O at 1.77 to 2.02 Å. At a charge of +4, it has 6 O at 1.80 to 1.92 Å. At a charge of 0, it has 6 O at 1.88 to 2.11 Å.", "The defect's own relaxation in DD-RSH-CAM gained 0.10 eV at +4, 0.15 eV at +3, 0.15 eV at +2, 0.73 eV at +1 and 3.30 eV at 0.", "At a charge of +3 the defect can capture an electron from the conduction-band bottom, which frees 3.06 eV. The atoms then move, by 1.5 amu^½ Å in mass-weighted distance, and give 1.18 eV to phonons, so the emission peaks at 1.88 eV. Of that relaxation, 0.28 eV is the correction for the cell's size, mostly for the ions' polarisation beyond it. The motion and its forces are only those within the cell. By the forces that set off that motion, the phonons' mean energy is 86 meV, and so the Huang–Rhys factor is 14. That makes the band 0.75 eV wide at half its height in the cold, and 0.78 eV at 300 K. The two states' parabolas cross 0.75 eV up, which is the classical barrier to capture without light. Any error in DD-RSH-CAM's gap passes into these energies. Stiff modes rule the phonons' mean energy, so the Huang–Rhys factor is a lower bound. This isn't the light of a transition within Ni's own d or f shells, which wasn't calculated. This hybrid's light, as it's calculated here, wasn't checked against measurement.", "Where Ni has a partly filled d or f shell, its levels are less sure, since its starting structures and spins come from semilocal functionals, and a hybrid too can misplace such a shell. No run was made at a negative charge, since the search stops where PBEsol shows no level of the defect's own for more electrons, so such a state isn't ruled out."]}, "run_times": ["HSE06 single point, with a search for lower states, in our DFT code (78 atoms): 19 s on one H200.", "HSE06 relaxation, with a search for lower states, in our DFT code (78 atoms): 16 s on one H200.", "HSE06 band edges of the host in our DFT code (6 atoms): 11 s on 16 vCPUs (AMD EPYC).", "HSE06 relaxation of the host's own cell in our DFT code (6 atoms): 34 s on 8 vCPUs (Intel Xeon).", "HSE06 band edges of the host in our DFT code (6 atoms): 11 s on 8 vCPUs (AMD EPYC).", "HSE06 relaxation, with a search for lower states, in our DFT code, 8 runs (79 atoms): 943 to 3,494 s each on 8 vCPUs (AMD EPYC, Intel Xeon).", "DD-RSH-CAM single point, with a search for lower states, in our DFT code (78 atoms): 27 s on one H200.", "DD-RSH-CAM relaxation, with a search for lower states, in our DFT code (78 atoms): 14 s on one H200.", "DD-RSH-CAM band edges of the host in our DFT code (6 atoms): 13 s on 16 vCPUs (AMD EPYC).", "DD-RSH-CAM relaxation of the host's own cell in our DFT code (6 atoms): 21 s on 8 vCPUs (AMD EPYC).", "DD-RSH-CAM band edges of the host in our DFT code (6 atoms): 43 s on 8 vCPUs (Intel Xeon).", "DD-RSH-CAM relaxation, with a search for lower states, in our DFT code, 8 runs (79 atoms): 2,231 to 10,460 s each on 8 vCPUs (AMD EPYC).", "HSE06 single point, with a search for lower states, in our DFT code (79 atoms): 740 s on 8 vCPUs (Intel Xeon).", "DD-RSH-CAM single point, with a search for lower states, in our DFT code (79 atoms): 1,053 s on 8 vCPUs (AMD EPYC).", "HSE06 single point of a reference in our DFT code (1 atoms): 104 s on 8 vCPUs (AMD EPYC).", "r²SCAN single point, with a search for lower states, in our DFT code, 5 runs (78 to 79 atoms): 107 to 157 s each on 8 vCPUs (AMD EPYC, Intel Xeon).", "r²SCAN single point of a reference in our DFT code (1 atoms): 5 s on 8 vCPUs (AMD EPYC).", "G₀W₀ of the host in our DFT code (6 atoms): 21 s on 16 vCPUs (Intel Xeon).", "G₀W₀ of a doped supercell in our DFT code (79 atoms): 91 s on 16 vCPUs (Intel Xeon)."]}